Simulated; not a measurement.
{"material": "amorphous SiO₂/largely crystalline HfO₂ with an oxide layer of 75% Ti and 25% Lu", "family": "dipole layers between amorphous silica and largely crystalline hafnia", "design": {"dopant": "Ti", "codopant": "Lu", "share": 25}, "added_cations_1e14_per_cm2": {"Lu": 1.81, "Ti": 5.44}, "method": "Learned potentials made this structure. NEP89 quenched the two films, and PET-MAD relaxed them, and then, with every mass set to 25 u, melted the middle of the stack at 5000 K, held it at 3200 K for 4.5 ps, cooled it to 1400 K in 9 ps and then to 100 K, and relaxed it. r²SCAN at 500 eV (PAW, Γ point, dipole correction) then relaxed it for up to 12 steps, towards 0.12 eV/Å. Atoms tagged 0 stayed where the potentials put them, and those tagged 2 moved as one body. The undoped stacks' and crystalline oxides' values were calculated beforehand in the DFT code, with the same PAW files. A threshold shift is the vacuum step of a blank, which is the same stack with a layer of HfO₂, less this stack's.", "check_against_measurements": "This method missed its check: for six elements, differences between mean shifts were 0.32 V off, where 0.25 was allowed and predicting no change gives 0.44. That supports a large change's direction, and not its size. The other quantities are unchecked. No measured shift was compared for Lu. Measured with Ti alone, in other stacks: about +0.25 V for 1 nm of its oxide (Maeng et al., Applied Physics Letters 96, 082905, 2010).", "limits": "There is no silicon channel, gate metal or fixed charge, and the layer was put at the interface by hand. The potentials have no explicit long-range electrostatics. PET-MAD's energies favour large dipoles more than r²SCAN's do, so it probably exaggerates differences between layers. The slab's free faces can set its gap. The melt's height is fixed by an assumed volume for each oxide, which the added thickness mostly repeats.", "note": "This is one small glass. Its step scatters from glass to glass by 0.6 to 1.2 V, depending on the layer, so only the mean of many is a prediction. A state's shares are as the DFT code divides it among the atoms, and another division would give other shares.", "zero_of_the_shifts": "The blank only adds HfO₂ to HfO₂, which should shift nothing, yet its vacuum step lies 0.26 ± 0.05 V from that of the stack with no layer, for an unknown cause. So the zero of these shifts is unsure by about that much, and those from the blank were mostly more negative than the measured ones. This layer's mean shift is negative from the blank and positive from the stack with no layer, so the calculation doesn't show which way it moves a threshold.", "threshold_shift_of_all_cells_V": {"mean": -0.099, "standard_error": 0.064, "cells": 126, "mean_from_the_stack_with_no_layer": 0.167}, "r2SCAN": {"vacuum_step_hafnia_less_silica_eV": -0.943, "slab_gap_eV": 2.94, "highest_filled_state_shares": {"O": 0.95, "Si": 0.0, "Hf": 0.05, "Ti": 0.0, "Lu": 0.0}, "lowest_empty_state_shares": {"O": 0.2, "Si": 0.01, "Hf": 0.01, "Ti": 0.77, "Lu": 0.0}, "threshold_shift_V": -0.485, "largest_force_left_eV_per_angstrom": 0.114, "dopants": {"Lu": {"effective_coordination_number": 5.0, "oxygen_bond_angstrom": 2.201, "share_of_its_oxygens_on_Si": 0.82, "share_of_its_oxygens_on_Hf": 0.45}, "Ti": {"effective_coordination_number": 4.34, "oxygen_bond_angstrom": 1.856, "share_of_its_oxygens_on_Si": 0.42, "share_of_its_oxygens_on_Hf": 0.54}}, "Si_O_Si_bridges": 38, "oxygens_on_one_Si": 20, "O_O_bonds": 0}, "structure_from_the_learned_potentials": {"cell_angstrom": [10.5, 10.5, 29.0], "elements": "O Si Si Si O O O Si O O O Si Si O Si O Si Si Si O Si O O Si O O O Si Si O O O O O Si O O Si O O Si O O O O Si O O Si O O O O Si O Si O O O Si Si O O Si O O O O O O O O O O O O O O O Hf O O O Hf O O O Hf O O Hf O Hf O O O O Hf O O O Hf O O Hf O O Hf Hf Hf O O O Hf O Hf O O O O O Hf Hf Hf Hf O O O Hf Hf O O Hf O O O Hf Hf Hf O Hf O O O Ti Ti O Ti O O O Lu O O O O Lu O O Ti O O Ti O Ti O O", "tags": "00111100000110111001000110100110001110100111110011010100111110001101111012212111111212121221211121122221122121122121221212122111122212221121222111111111111111111111111", "positions_angstrom": [[3.377, 3.662, 5.968], [4.443, 4.417, 6.952], [6.187, 9.014, 11.884], [4.024, 1.05, 14.389], [7.298, 9.752, 10.962], [9.68, 8.767, 11.522], [4.053, 10.207, 8.417], [3.452, 9.07, 7.414], [10.32, 10.194, 5.782], [0.429, 7.787, 7.065], [9.6, 4.135, 7.279], [9.402, 2.907, 15.842], [4.254, 10.36, 10.036], [0.727, 4.237, 5.324], [4.65, 5.677, 14.077], [2.818, 0.3, 10.623], [9.989, 9.354, 12.992], [1.226, 7.245, 8.413], [0.24, 4.218, 8.398], [1.86, 1.876, 12.471], [5.361, 7.169, 6.896], [0.87, 9.965, 8.236], [9.397, 2.346, 5.291], [8.616, 9.076, 10.346], [0.501, 1.342, 10.18], [4.699, 8.564, 6.51], [8.511, 5.378, 11.915], [9.644, 3.925, 5.692], [10.428, 0.563, 8.912], [2.428, 7.349, 12.352], [9.129, 10.218, 9.344], [4.219, 6.012, 6.829], [7.773, 5.666, 7.924], [6.551, 6.678, 5.904], [1.936, 1.621, 10.914], [4.824, 3.752, 10.998], [10.004, 4.078, 9.876], [0.819, 9.331, 6.736], [3.328, 4.88, 13.607], [2.749, 7.837, 8.251], [1.814, 3.294, 6.171], [8.308, 7.672, 9.569], [9.435, 0.402, 13.013], [4.805, 1.745, 13.155], [5.959, 5.322, 13.038], [1.834, 6.522, 11.123], [6.019, 4.172, 6.559], [0.948, 5.666, 8.509], [7.182, 6.601, 9.095], [5.262, 1.118, 10.272], [9.992, 1.498, 7.658], [7.414, 2.344, 11.849], [1.41, 1.772, 5.76], [3.598, 4.137, 10.003], [2.364, 9.515, 6.286], [7.235, 5.285, 6.414], [6.12, 9.673, 13.318], [2.47, 2.999, 10.235], [1.078, 7.504, 10.043], [9.872, 4.63, 11.42], [6.943, 5.933, 11.895], [4.112, 3.984, 8.476], [5.928, 7.349, 8.424], [10.37, 1.303, 6.077], [6.799, 7.52, 12.087], [10.04, 3.37, 12.481], [1.483, 3.366, 7.769], [9.244, 8.43, 14.094], [4.828, 9.118, 10.935], [6.61, 5.692, 10.312], [2.984, 5.588, 10.407], [8.346, 4.826, 5.298], [1.871, 0.113, 16.407], [3.46, 5.353, 21.892], [10.458, 0.102, 21.889], [8.889, 1.462, 19.947], [6.958, 7.88, 21.702], [0.568, 9.745, 19.026], [0.412, 1.993, 18.051], [3.635, 7.722, 19.619], [5.276, 6.68, 20.102], [1.677, 1.686, 20.164], [5.204, 9.155, 19.965], [10.459, 3.879, 23.277], [8.522, 9.128, 19.133], [8.707, 2.585, 23.649], [5.129, 3.854, 19.39], [1.709, 1.215, 22.171], [3.539, 1.425, 18.024], [5.208, 7.837, 23.657], [3.46, 3.877, 23.274], [8.888, 1.682, 16.827], [5.21, 1.214, 22.171], [8.536, 7.206, 16.797], [0.455, 2.878, 15.37], [5.106, 1.373, 20.041], [3.457, 2.626, 21.688], [6.783, 7.845, 19.231], [1.839, 4.223, 19.978], [1.713, 5.025, 23.708], [3.459, 0.099, 21.886], [8.709, 6.471, 22.189], [1.708, 2.585, 23.642], [6.329, 3.156, 17.25], [6.913, 1.478, 16.238], [8.709, 10.282, 23.705], [10.46, 5.355, 21.896], [6.776, 2.626, 19.364], [10.458, 9.134, 23.284], [2.01, 2.01, 16.778], [0.729, 5.46, 11.79], [5.209, 2.584, 23.643], [10.451, 2.63, 21.69], [8.626, 5.465, 17.902], [5.209, 5.024, 23.707], [10.334, 7.977, 19.557], [10.45, 7.881, 21.702], [8.706, 7.838, 23.664], [3.159, 9.111, 18.206], [6.958, 2.628, 21.689], [6.777, 0.834, 18.153], [8.708, 1.218, 22.174], [9.48, 0.286, 18.388], [5.211, 6.466, 22.185], [6.96, 3.877, 23.277], [6.626, 5.991, 18.071], [8.257, 2.453, 14.655], [1.749, 6.846, 20.086], [4.88, 10.378, 18.474], [3.459, 9.133, 23.28], [6.961, 5.353, 21.894], [1.71, 10.28, 23.702], [0.002, 3.096, 19.66], [5.208, 10.28, 23.703], [1.706, 7.838, 23.656], [8.711, 5.026, 23.709], [5.028, 4.884, 17.528], [3.352, 2.734, 19.609], [6.959, 9.132, 23.283], [8.4, 3.847, 19.245], [1.709, 6.467, 22.185], [6.96, 0.1, 21.889], [3.457, 7.878, 21.7], [8.701, 6.673, 19.774], [1.544, 8.97, 17.066], [2.532, 8.443, 13.839], [5.097, 0.74, 15.639], [8.798, 8.687, 15.836], [7.447, 9.957, 15.774], [2.832, 3.87, 17.68], [8.91, 4.344, 16.289], [1.753, 3.534, 13.63], [0.78, 7.263, 17.923], [5.834, 8.729, 17.564], [1.059, 9.378, 13.324], [2.984, 2.17, 14.949], [5.476, 9.008, 15.175], [2.023, 8.044, 15.551], [3.595, 9.992, 14.145], [5.59, 2.259, 11.603], [0.077, 4.796, 18.357], [5.06, 5.173, 15.583], [1.804, 5.443, 18.571], [3.531, 6.251, 18.167], [8.796, 2.052, 12.904], [10.093, 9.558, 16.698], [4.44, 7.326, 14.223]]}, "structure_after_r2SCAN": {"cell_angstrom": [10.5, 10.5, 29.0], "elements": "O Si Si Si O O O Si O O O Si Si O Si O Si Si Si O Si O O Si O O O Si Si O O O O O Si O O Si O O Si O O O O Si O O Si O O O O Si O Si O O O Si Si O O Si O O O O O O O O O O O O O O O Hf O O O Hf O O O Hf O O Hf O Hf O O O O Hf O O O Hf O O Hf O O Hf Hf Hf O O O Hf O Hf O O O O O Hf Hf Hf Hf O O O Hf Hf O O Hf O O O Hf Hf Hf O Hf O O O Ti Ti O Ti O O O Lu O O O O Lu O O Ti O O Ti O Ti O O", "tags": "00111100000110111001000110100110001110100111110011010100111110001101111012212111111212121221211121122221122121122121221212122111122212221121222111111111111111111111111", "positions_angstrom": [[3.377, 3.662, 5.968], [4.443, 4.417, 6.952], [6.185, 9.047, 11.839], [4.037, 1.151, 14.331], [7.271, 9.774, 10.884], [9.675, 8.81, 11.455], [4.053, 10.207, 8.417], [3.452, 9.07, 7.414], [10.32, 10.194, 5.782], [0.429, 7.787, 7.065], [9.6, 4.135, 7.279], [9.404, 3.052, 15.728], [4.247, 10.383, 10.028], [0.727, 4.237, 5.324], [4.655, 5.77, 14.006], [2.81, 0.322, 10.601], [10.002, 9.41, 12.912], [1.226, 7.245, 8.413], [0.24, 4.218, 8.398], [1.867, 1.887, 12.465], [5.361, 7.169, 6.896], [0.87, 9.965, 8.236], [9.397, 2.346, 5.291], [8.597, 9.097, 10.293], [0.498, 1.353, 10.175], [4.699, 8.564, 6.51], [8.534, 5.437, 11.908], [9.644, 3.925, 5.692], [10.428, 0.563, 8.912], [2.443, 7.404, 12.301], [9.108, 10.24, 9.297], [4.219, 6.012, 6.829], [7.773, 5.666, 7.924], [6.551, 6.678, 5.904], [1.932, 1.638, 10.909], [4.826, 3.8, 10.985], [9.993, 4.097, 9.869], [0.819, 9.331, 6.736], [3.334, 4.983, 13.535], [2.749, 7.837, 8.251], [1.814, 3.294, 6.171], [8.319, 7.685, 9.528], [9.412, 0.443, 12.949], [4.882, 1.809, 13.115], [5.97, 5.373, 13.005], [1.844, 6.554, 11.1], [6.019, 4.172, 6.559], [0.948, 5.666, 8.509], [7.19, 6.609, 9.083], [5.253, 1.144, 10.252], [9.992, 1.498, 7.658], [7.459, 2.426, 11.745], [1.41, 1.772, 5.76], [3.592, 4.161, 9.996], [2.364, 9.515, 6.286], [7.235, 5.285, 6.414], [6.149, 9.721, 13.265], [2.459, 3.031, 10.246], [1.061, 7.522, 10.028], [9.877, 4.678, 11.398], [6.959, 5.973, 11.872], [4.112, 3.984, 8.476], [5.928, 7.349, 8.424], [10.37, 1.303, 6.077], [6.812, 7.561, 12.031], [10.068, 3.415, 12.443], [1.483, 3.366, 7.769], [9.284, 8.475, 14.018], [4.808, 9.139, 10.923], [6.635, 5.697, 10.299], [2.983, 5.618, 10.375], [8.346, 4.826, 5.298], [1.902, 0.261, 16.278], [3.501, 5.528, 21.748], [10.5, 0.277, 21.745], [8.928, 1.624, 19.818], [7.0, 8.055, 21.558], [0.592, 9.89, 18.868], [0.426, 2.139, 17.92], [3.674, 7.875, 19.476], [5.307, 6.832, 19.954], [1.715, 1.849, 20.016], [5.244, 9.306, 19.822], [10.501, 4.054, 23.134], [8.549, 9.283, 19.011], [8.749, 2.76, 23.505], [5.169, 4.005, 19.286], [1.75, 1.39, 22.028], [3.554, 1.56, 17.909], [5.25, 8.012, 23.514], [3.501, 4.052, 23.131], [8.887, 1.846, 16.726], [5.252, 1.389, 22.028], [8.54, 7.39, 16.745], [0.459, 3.004, 15.269], [5.141, 1.527, 19.898], [3.499, 2.801, 21.544], [6.831, 7.986, 19.089], [1.87, 4.392, 19.852], [1.754, 5.2, 23.565], [3.5, 0.274, 21.742], [8.751, 6.646, 22.045], [1.75, 2.76, 23.499], [6.339, 3.287, 17.134], [6.923, 1.613, 16.117], [8.751, 10.456, 23.562], [10.501, 5.53, 21.752], [6.812, 2.769, 19.232], [10.5, 9.309, 23.14], [2.03, 2.155, 16.676], [0.746, 5.492, 11.769], [5.251, 2.759, 23.5], [10.493, 2.805, 21.547], [8.665, 5.609, 17.773], [5.251, 5.199, 23.564], [10.368, 8.132, 19.428], [10.492, 8.056, 21.559], [8.748, 8.013, 23.52], [3.183, 9.265, 18.071], [6.999, 2.803, 21.545], [6.825, 0.964, 18.031], [8.75, 1.393, 22.03], [9.484, 0.434, 18.26], [5.253, 6.641, 22.042], [7.002, 4.052, 23.133], [6.668, 6.114, 17.954], [8.262, 2.568, 14.547], [1.775, 7.017, 19.939], [4.911, 10.534, 18.347], [3.501, 9.308, 23.137], [7.003, 5.528, 21.75], [1.752, 10.455, 23.559], [0.031, 3.246, 19.519], [5.25, 10.455, 23.56], [1.748, 8.013, 23.512], [8.752, 5.201, 23.566], [5.062, 5.03, 17.447], [3.388, 2.889, 19.478], [7.001, 9.307, 23.14], [8.428, 3.994, 19.093], [1.751, 6.642, 22.042], [7.002, 0.275, 21.745], [3.498, 8.053, 21.557], [8.742, 6.825, 19.649], [1.558, 9.138, 16.956], [2.546, 8.553, 13.747], [5.093, 0.833, 15.59], [8.814, 8.84, 15.738], [7.467, 10.101, 15.661], [2.858, 3.999, 17.568], [8.921, 4.503, 16.142], [1.75, 3.626, 13.531], [0.78, 7.416, 17.781], [5.855, 8.85, 17.434], [1.075, 9.473, 13.208], [3.02, 2.305, 14.856], [5.479, 9.094, 15.128], [2.035, 8.169, 15.444], [3.607, 10.102, 14.063], [5.628, 2.309, 11.546], [0.11, 4.935, 18.222], [5.07, 5.288, 15.505], [1.828, 5.595, 18.449], [3.55, 6.396, 18.039], [8.813, 2.106, 12.823], [10.117, 9.742, 16.555], [4.466, 7.418, 14.132]]}, "run_times": ["melt and quench of 2 cells with the learned potential PET-MAD, 64 runs (167 atoms): 2,076 to 5,847 s each on 4 vCPUs (AMD EPYC, Intel Xeon).", "r²SCAN relaxation, 128 runs (167 atoms): 122 to 1,165 s each on 16 vCPUs (AMD EPYC, Intel Xeon).", "HSE06 single point, 4 runs (167 atoms): 754 to 1,381 s each on 16 vCPUs (Intel Xeon)."]}